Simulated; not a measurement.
{"formula": "Ti3NiIr2InAl2", "space_group": "Amm2", "property": "orbital make-up of the electronic states", "method": {"name": "r²SCAN, with Löwdin's projections of the states", "program": "our DFT code", "known_error": "In our tests on 61 crystals, our DFT code and VASP agreed within 0.05 eV on a centre and 1 point on a share nine times in ten, but another choice of orbitals often changes a share by 10 to 60% of itself, and typically moves a centre by 0.1 eV, or by 0.3 for an early metal's d and 0.7 for a metal's p."}, "notes": ["Our DFT code projects the states on free atoms' orbitals, made orthogonal by Löwdin's method, and our own script averages over energy, so counts and shares are approximate.", "A shell's centre is the mean energy of the middle 80% of its filled states, over all its element's atoms, and its marks are the means around their 10% and 90% points. Its count includes its share of the bonds, so a formally empty shell has one too.", "Energies are from the Fermi level, and states are counted down to −12 eV, or −17 for Ti 3d, In 5s, In 5p and Al 3p. A shell may have gaps between its marks, so its centre is a mean and needn't be a level. Weight in a distant band can pull a mark far out, and the centre too.", "Densities of states are of both spins, and are converged to about 5%, except beside narrow peaks and in dips. Those at the Fermi level are averaged over about 0.1 eV, so beside a steep edge they take in its tail.", "The rest of the states lies in shells that aren't named, such as most elements' outer s, or in no orbital, as between the atoms. Most metals' empty p shells aren't projected on, so their neighbours' counts and shares take in part of that weight.", "These states are calculated without spin–orbit coupling, which would split In 5p and Ir 5d."], "values": {"filled_shells": {"Ti 3d": {"electrons_per_atom": 2.8, "centre_eV": -2.32, "lower_mark_eV": -5.1, "upper_mark_eV": -0.5}, "Ni 3d": {"electrons_per_atom": 8.9, "centre_eV": -2.34, "lower_mark_eV": -3.5, "upper_mark_eV": -1.1}, "Ir 5d": {"electrons_per_atom": 8.0, "centre_eV": -3.46, "lower_mark_eV": -4.9, "upper_mark_eV": -1.9}, "In 5s": {"electrons_per_atom": 1.1, "centre_eV": -6.61, "lower_mark_eV": -9.3, "upper_mark_eV": -2.4}, "In 5p": {"electrons_per_atom": 2.5, "centre_eV": -3.44, "lower_mark_eV": -7.2, "upper_mark_eV": -0.7}, "Al 3p": {"electrons_per_atom": 2.4, "centre_eV": -3.47, "lower_mark_eV": -6.8, "upper_mark_eV": -0.7}}, "states_at_the_fermi_level_per_eV_per_atom": 0.19, "mean_states_per_eV_per_atom_in_ranges_from_the_fermi_level": {"−1.5 to 0 eV": 0.61, "−0.3 to 0 eV": 0.24, "0 to 0.3 eV": 0.35, "0 to 1.5 eV": 0.9}, "shares_at_the_fermi_level_percent": {"Ti 3d": 55, "Al 3p": 12, "Ni 3d": 12, "Ir 5d": 8, "In 5p": 6, "the rest": 6}, "states_at_the_fermi_level_per_eV_per_atom_of_its_element": {"Ti 3d": 0.31, "Ni 3d": 0.2, "Ir 5d": 0.072, "In 5s": 0.006, "In 5p": 0.1, "Al 3p": 0.1}}, "structure": {"cell": {"a": 3.043, "b": 12.51, "c": 7.231}, "sites": [["Ti", "2a", 0, 0, 0], ["Ti", "4d", 0, 0.1997, 0.4217], ["Ni", "2a", 0, 0, 0.6414], ["Ir", "4e", 0.5, 0.1703, 0.1077], ["In", "2b", 0.5, 0, 0.3549], ["Al", "4e", 0.5, 0.1343, 0.7487]], "relaxed_in": "r²SCAN", "starting_structure": "a calculated one from the Open Quantum Materials Database"}, "ground_state": {"method": "r²SCAN", "program": "our DFT code", "energy_above_hull_meV_per_atom": 30, "magnetic_order": "none"}, "notes_on_the_results": {"notes": ["Within 1.5 eV of the Fermi level the density of states, per eV and atom and averaged over about 0.1 eV, is highest (1.66) at the upper end of that range. Within 1.5 eV of the Fermi level it is lowest (0.17) at −0.05 eV."]}, "run_times": {"this_property": ["Our DFT code, r²SCAN single point with density of states (9 atoms, 432 k-points, 2,662-point k-mesh for the density of states): 49 s on 16 vCPUs (AMD EPYC)."]}}